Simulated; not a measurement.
{"material": "YIr on ZnS(110)", "family": "metallic compounds on III–V and II–VI semiconductors", "design": {"semiconductor": "ZnS", "face": "(110)", "contact": "YIr"}, "name": "YIr on ZnS(110)", "semiconductor": "ZnS", "semiconductor_face": "(110)", "contact": "YIr", "contact_structure": "relaxed from COD 1523282", "contact_space_group": "Pm-3m", "spin": "none, so any magnetic order is left out", "terminating_element": null, "segregated_element": null, "method": "Periodic cells of alternating semiconductor and contact, each with two interfaces and its own orientation of the contact, which takes the strain. The learned potential PET-MAD chose each cell's endings and arrangement. Our DFT code then relaxed all but the semiconductor's middle in r²SCAN (PAW, 480 eV). A barrier joins r²SCAN's Fermi level to the bulk's HSE06 band edges through the electrostatic potential in that middle, with spin–orbit coupling in the valence edge. It and the interface energy are means of the cell's two interfaces. The interface energy is against the bulk semiconductor and the strained contact, whose strain energy is the learned potential's, at the chemical potentials given, and against the pure element for any added atoms. A relaxation has settled once its forces are under 0.12 eV/Å and the next step promises under 0.03 eV, or once they are under 0.35 eV/Å and two steps have gained under 0.03 eV.", "check_against_measurements": {"summary": "This method failed its comparison with measurements on such contacts. Against 47 published barriers of cleanly laid contacts on III–V crystals, nearly all pure metals and two on an antimony-covered face, it was 0.30 eV off (root mean square), and 0.19 eV too low on average. The difference between two contacts on one crystal was 0.22 eV off, which is worse than the 0.17 eV of predicting none, though the difference between two semiconductors under one metal did beat that. These compounds, the ordered alloys and interface energies are unchecked. So these values are this method's, and aren't known to be a real contact's.", "properties": {}}, "notes": ["every interface is clean and at 0 K; the search lets the outer 3 to 4 Å of each crystal mix, which for a reactive metal can take up most or all of the contact, as that may be only 11 Å thick", "the search is short and can miss the lowest arrangement, and the barriers have no image lowering or band bending", "the k-mesh is shifted to leave out the zone's centre, so states at a band's very edge aren't sampled; a negative barrier means that the Fermi level lies in the band, and its size is rough", "VASP supplied the band edges' small steps from the k-mesh to the true extrema, and the spin–orbit shift", "the comparison with measurements above has no II–VI crystal; in a separate one, electron barriers on ZnS, ZnTe and CdTe were nearly 0.4 eV too low"], "caution": "Some of these results are doubtful; see the notes after them.", "electron_barrier_eV": 0.86, "hole_barrier_eV": 2.5, "hse06_band_gap_eV": 3.36, "interface_energy_J_per_m2": -0.45, "values_are": "means over the cells", "cells_without_a_result": 0, "barrier_standard_error_eV": 0.2, "barrier_standard_error_is": "from these cells' scatter", "chemical_potentials_against_the_elements_eV": {"Zn": -0.98, "S": -0.98, "Y": -0.88, "Ir": -0.88}, "cells": [{"contact_face": "(210)", "contact_strains_percent": [5.2, -0.2], "area_angstrom2": 82.1, "formula": "Ir22S56Y27Zn51", "electron_barrier_eV": 0.66, "hole_barrier_eV": 2.7, "interface_energy_J_per_m2": -0.43, "rough_electron_barriers_at_the_semiconductors_upper_and_lower_faces_from_the_field_in_its_middle_eV": [0.9, 0.41], "depth_of_the_deepest_atom_whose_bonding_differs_from_the_bulks_angstrom": 3.8, "k_mesh": [4, 4, 1], "largest_force_eV_per_angstrom": 0.061, "relaxation_settled": true, "thickest_mixed_layer_angstrom": 3.9, "contact_atoms": 49, "contact_atoms_over_3.6_angstrom_from_the_semiconductors": 26, "structure_from_the_learned_potential": {"lattice_angstrom": [[7.62, 0.0, 0.0], [0.0, 10.776, 0.0], [-3.809, 4.218, 38.963]], "species": ["Y", "Y", "Y", "Ir", "Ir", "Ir", "Y", "Y", "Y", "Ir", "Ir", "S", "Zn", "Y", "Y", "Zn", "S", "S", "S", "Zn", "Zn", "S", "S", "Y", "S", "S", "Zn", "Zn", "Zn", "Zn", "S", "Zn", "S", "S", "S", "Zn", "S", "S", "S", "S", "Zn", "Zn", "Zn", "Zn", "S", "S", "S", "S", "Zn", "Zn", "Zn", "Zn", "S", "S", "S", "S", "Zn", "Zn", "Zn", "Zn", "S", "S", "S", "S", "Zn", "Zn", "Zn", "Zn", "S", "S", "S", "S", "Zn", "Zn", "Zn", "Zn", "S", "S", "S", "S", "Zn", "Zn", "Zn", "Zn", "S", "S", "S", "S", "Zn", "Zn", "Zn", "Zn", "S", "S", "S", "S", "Zn", "Zn", "Zn", "Zn", "Zn", "Zn", "Zn", "S", "S", "S", "Zn", "S", "Zn", "S", "S", "Zn", "S", "Zn", "Zn", "S", "S", "Zn", "S", "S", "Y", "S", "Y", "Y", "Ir", "Y", "Ir", "Y", "Y", "Ir", "Ir", "Ir", "Y", "Y", "Y", "Ir", "Ir", "Ir", "Y", "Y", "Y", "Ir", "Ir", "Ir", "Y", "Y", "Y", "Ir", "Ir", "Ir", "Y", "Y", "Y", "Ir", "Ir", "Ir"], "cartesian_positions_angstrom": [[4.302, 5.797, -16.0], [4.406, 2.18, -15.756], [4.366, 9.408, -15.71], [6.704, 3.876, -15.041], [6.888, 0.507, -15.015], [6.622, 7.638, -15.014], [1.242, 9.358, -14.244], [1.372, 2.257, -14.235], [1.211, 5.757, -14.073], [3.535, 4.101, -13.907], [3.535, 7.434, -13.695], [4.943, 0.389, -13.567], [5.702, 5.755, -13.584], [5.738, 8.802, -12.528], [5.854, 2.706, -12.533], [2.183, 8.058, -11.705], [0.078, 4.578, -11.626], [0.555, 9.774, -11.598], [3.833, 4.077, -11.547], [4.115, 6.371, -11.501], [7.411, 6.354, -10.212], [5.535, 7.474, -9.955], [5.83, 1.427, -9.78], [1.989, 4.218, -9.728], [1.913, 6.934, -9.572], [1.93, 1.498, -9.468], [0.091, 10.818, -9.555], [3.903, 0.458, -9.118], [5.775, 2.737, -7.757], [5.684, 8.151, -7.674], [0.073, 4.072, -7.689], [1.88, 8.152, -7.575], [7.603, 9.481, -7.662], [3.788, 3.998, -7.649], [3.791, 9.519, -7.625], [1.904, 2.592, -7.314], [5.718, 6.755, -5.812], [5.722, 1.403, -5.792], [1.919, 6.747, -5.74], [1.886, 1.221, -5.572], [-0.074, -0.026, -5.699], [0.01, 5.383, -5.73], [3.867, 0.014, -5.655], [3.823, 5.367, -5.738], [0.0, 9.429, -3.81], [0.0, 4.041, -3.81], [3.81, 9.429, -3.81], [3.81, 4.041, -3.81], [1.905, 2.694, -3.81], [1.905, 8.082, -3.81], [5.715, 2.694, -3.81], [5.715, 8.082, -3.81], [1.905, 1.347, -1.905], [1.905, 6.735, -1.905], [5.715, 1.347, -1.905], [5.715, 6.735, -1.905], [3.81, 5.388, -1.905], [3.81, 0.0, -1.905], [7.62, 5.388, -1.905], [7.62, 0.0, -1.905], [3.81, 4.041, 0.0], [3.81, 9.429, 0.0], [0.0, 4.041, 0.0], [0.0, 9.429, 0.0], [5.715, 8.082, 0.0], [5.715, 2.694, 0.0], [1.905, 8.082, 0.0], [1.905, 2.694, 0.0], [5.715, 6.735, 1.905], [5.715, 1.347, 1.905], [1.905, 6.735, 1.905], [1.905, 1.347, 1.905], [0.0, 0.0, 1.905], [0.0, 5.388, 1.905], [3.81, 0.0, 1.905], [3.81, 5.388, 1.905], [0.0, 9.429, 3.81], [0.0, 4.041, 3.81], [3.81, 9.429, 3.81], [3.81, 4.041, 3.81], [1.905, 2.694, 3.81], [1.905, 8.082, 3.81], [5.715, 2.694, 3.81], [5.715, 8.082, 3.81], [1.908, 1.352, 5.734], [1.906, 6.723, 5.702], [5.71, 1.338, 5.702], [5.712, 6.747, 5.749], [3.818, 5.388, 5.721], [3.806, -0.009, 5.706], [-0.009, 5.4, 5.687], [0.002, -0.007, 5.714], [-0.002, 4.046, 7.587], [3.803, 9.4, 7.608], [7.613, 9.419, 7.633], [3.818, 4.079, 7.684], [5.705, 2.715, 7.565], [1.92, 2.717, 7.626], [1.896, 8.066, 7.585], [5.711, 8.055, 7.691], [3.811, 10.786, 9.466], [7.58, 5.398, 9.455], [-0.003, 10.801, 9.518], [5.688, 1.355, 9.444], [1.926, 1.37, 9.536], [1.899, 6.676, 9.514], [3.829, 5.37, 9.632], [5.718, 6.746, 9.693], [1.855, 8.395, 10.986], [7.603, 3.924, 11.28], [3.839, 9.407, 11.34], [5.618, 2.647, 11.334], [0.09, 9.626, 11.472], [5.893, 8.275, 11.51], [1.851, 2.509, 11.547], [3.702, 4.12, 11.722], [5.64, 1.105, 13.077], [6.858, 4.566, 13.27], [1.836, 1.254, 13.599], [5.926, 8.023, 13.947], [3.942, 10.056, 14.009], [2.003, 8.108, 14.161], [3.939, 6.224, 14.104], [3.923, 2.845, 14.242], [5.798, 4.591, 15.38], [0.44, 10.064, 15.405], [5.975, 1.114, 15.449], [0.571, 2.852, 15.633], [0.405, 6.419, 15.638], [2.823, 4.675, 16.372], [2.786, 0.952, 16.426], [2.79, 8.206, 16.497], [5.03, 9.983, 17.264], [5.03, 6.497, 17.327], [5.028, 2.809, 17.435], [7.349, 4.632, 17.964], [7.366, 8.233, 17.88], [7.359, 1.037, 17.919], [1.962, 6.414, 18.665], [1.96, 10.027, 18.637], [1.975, 2.828, 18.676], [4.286, 4.669, 19.482], [4.249, 8.252, 19.472], [4.292, 0.976, 19.547], [6.616, 6.426, 20.236], [6.583, 10.017, 20.155], [6.616, 2.823, 20.272], [1.224, 4.602, 20.955], [1.279, 8.185, 20.888], [1.284, 1.09, 20.904], [3.584, 6.414, 21.666], [3.59, 10.004, 21.731], [3.568, 2.858, 21.695], [5.805, 4.655, 22.532], [5.855, 8.211, 22.489], [5.841, 1.03, 22.52]]}, "structure_relaxed_in_r2scan": {"lattice_angstrom": [[7.62, 0.0, 0.0], [0.0, 10.776, 0.0], [-3.782, 4.201, 39.034]], "species": ["Y", "Y", "Y", "Ir", "Ir", "Ir", "Y", "Y", "Y", "Ir", "Ir", "S", "Zn", "Y", "Y", "Zn", "S", "S", "S", "Zn", "Zn", "S", "S", "Y", "S", "S", "Zn", "Zn", "Zn", "Zn", "S", "Zn", "S", "S", "S", "Zn", "S", "S", "S", "S", "Zn", "Zn", "Zn", "Zn", "S", "S", "S", "S", "Zn", "Zn", "Zn", "Zn", "S", "S", "S", "S", "Zn", "Zn", "Zn", "Zn", "S", "S", "S", "S", "Zn", "Zn", "Zn", "Zn", "S", "S", "S", "S", "Zn", "Zn", "Zn", "Zn", "S", "S", "S", "S", "Zn", "Zn", "Zn", "Zn", "S", "S", "S", "S", "Zn", "Zn", "Zn", "Zn", "S", "S", "S", "S", "Zn", "Zn", "Zn", "Zn", "Zn", "Zn", "Zn", "S", "S", "S", "Zn", "S", "Zn", "S", "S", "Zn", "S", "Zn", "Zn", "S", "S", "Zn", "S", "S", "Y", "S", "Y", "Y", "Ir", "Y", "Ir", "Y", "Y", "Ir", "Ir", "Ir", "Y", "Y", "Y", "Ir", "Ir", "Ir", "Y", "Y", "Y", "Ir", "Ir", "Ir", "Y", "Y", "Y", "Ir", "Ir", "Ir", "Y", "Y", "Y", "Ir", "Ir", "Ir"], "cartesian_positions_angstrom": [[4.272, 5.806, -16.004], [4.383, 2.201, -15.785], [4.338, 9.405, -15.724], [6.701, 3.907, -15.057], [6.937, 0.527, -15.033], [6.619, 7.637, -15.028], [1.239, 9.366, -14.249], [1.375, 2.279, -14.288], [1.154, 5.748, -14.062], [3.437, 4.094, -13.938], [3.516, 7.428, -13.698], [4.989, 0.4, -13.608], [5.684, 5.775, -13.593], [5.745, 8.787, -12.562], [5.874, 2.735, -12.6], [2.135, 8.017, -11.707], [0.098, 4.516, -11.544], [0.568, 9.767, -11.587], [3.826, 4.044, -11.582], [4.129, 6.344, -11.549], [7.393, 6.327, -10.22], [5.53, 7.454, -9.956], [5.832, 1.422, -9.766], [2.042, 4.23, -9.74], [1.887, 6.933, -9.551], [1.946, 1.489, -9.421], [0.097, 10.818, -9.571], [3.918, 0.429, -9.128], [5.793, 2.738, -7.782], [5.693, 8.144, -7.702], [0.094, 4.052, -7.657], [1.867, 8.156, -7.578], [7.6, 9.49, -7.652], [3.806, 3.99, -7.612], [3.793, 9.502, -7.614], [1.914, 2.581, -7.3], [5.724, 6.76, -5.802], [5.725, 1.405, -5.779], [1.922, 6.749, -5.729], [1.898, 1.213, -5.558], [-0.074, -0.02, -5.707], [0.012, 5.388, -5.743], [3.883, 0.008, -5.668], [3.83, 5.38, -5.746], [0.0, 9.429, -3.81], [0.0, 4.041, -3.81], [3.81, 9.429, -3.81], [3.81, 4.041, -3.81], [1.905, 2.694, -3.81], [1.905, 8.082, -3.81], [5.715, 2.694, -3.81], [5.715, 8.082, -3.81], [1.905, 1.347, -1.905], [1.905, 6.735, -1.905], [5.715, 1.347, -1.905], [5.715, 6.735, -1.905], [3.81, 5.388, -1.905], [3.81, 0.0, -1.905], [7.62, 5.388, -1.905], [7.62, 0.0, -1.905], [3.81, 4.041, 0.0], [3.81, 9.429, 0.0], [0.0, 4.041, 0.0], [0.0, 9.429, 0.0], [5.715, 8.082, 0.0], [5.715, 2.694, 0.0], [1.905, 8.082, 0.0], [1.905, 2.694, 0.0], [5.715, 6.735, 1.905], [5.715, 1.347, 1.905], [1.905, 6.735, 1.905], [1.905, 1.347, 1.905], [0.0, 0.0, 1.905], [0.0, 5.388, 1.905], [3.81, 0.0, 1.905], [3.81, 5.388, 1.905], [0.0, 9.429, 3.81], [0.0, 4.041, 3.81], [3.81, 9.429, 3.81], [3.81, 4.041, 3.81], [1.905, 2.694, 3.81], [1.905, 8.082, 3.81], [5.715, 2.694, 3.81], [5.715, 8.082, 3.81], [1.904, 1.355, 5.716], [1.905, 6.726, 5.697], [5.711, 1.345, 5.701], [5.711, 6.751, 5.738], [3.819, 5.394, 5.728], [3.805, 0.0, 5.713], [-0.012, 5.407, 5.695], [-0.0, -0.002, 5.722], [-0.009, 4.058, 7.58], [3.798, 9.407, 7.595], [7.612, 9.418, 7.614], [3.818, 4.086, 7.667], [5.704, 2.722, 7.578], [1.914, 2.737, 7.607], [1.894, 8.068, 7.594], [5.706, 8.068, 7.689], [3.803, 10.805, 9.466], [7.562, 5.411, 9.468], [-0.006, 10.809, 9.511], [5.685, 1.366, 9.449], [1.915, 1.38, 9.477], [1.894, 6.676, 9.507], [3.83, 5.37, 9.639], [5.704, 6.764, 9.662], [1.85, 8.397, 10.992], [7.575, 3.949, 11.27], [3.824, 9.429, 11.315], [5.617, 2.642, 11.374], [0.074, 9.618, 11.438], [5.868, 8.278, 11.518], [1.846, 2.558, 11.476], [3.718, 4.124, 11.685], [5.669, 1.113, 13.127], [6.916, 4.612, 13.296], [1.812, 1.333, 13.436], [5.886, 8.017, 13.892], [3.9, 10.085, 14.007], [2.002, 8.116, 14.195], [3.933, 6.195, 14.08], [3.908, 2.798, 14.277], [5.781, 4.578, 15.373], [0.495, 10.09, 15.492], [6.057, 1.093, 15.476], [0.622, 2.82, 15.634], [0.412, 6.41, 15.656], [2.836, 4.666, 16.4], [2.809, 0.884, 16.491], [2.832, 8.19, 16.532], [5.055, 9.965, 17.284], [5.04, 6.479, 17.325], [5.028, 2.781, 17.447], [7.354, 4.61, 17.98], [7.38, 8.2, 17.891], [7.367, 1.037, 18.007], [1.974, 6.403, 18.689], [1.976, 10.013, 18.69], [1.982, 2.822, 18.716], [4.283, 4.65, 19.516], [4.256, 8.23, 19.514], [4.29, 0.998, 19.61], [6.616, 6.409, 20.258], [6.582, 10.01, 20.198], [6.618, 2.821, 20.315], [1.25, 4.597, 20.984], [1.278, 8.174, 20.926], [1.289, 1.082, 20.949], [3.577, 6.4, 21.698], [3.583, 9.998, 21.769], [3.564, 2.848, 21.753], [5.84, 4.65, 22.558], [5.854, 8.208, 22.48], [5.838, 1.017, 22.577]]}}, {"contact_face": "(110)", "contact_strains_percent": [-3.4, -3.4], "area_angstrom2": 61.6, "formula": "Ir21S41Y23Zn34", "electron_barrier_eV": 1.06, "hole_barrier_eV": 2.3, "interface_energy_J_per_m2": -0.47, "rough_electron_barriers_at_the_semiconductors_upper_and_lower_faces_from_the_field_in_its_middle_eV": [1.26, 0.86], "k_mesh": [4, 4, 1], "largest_force_eV_per_angstrom": 0.079, "relaxation_settled": true, "thickest_mixed_layer_angstrom": 2.0, "contact_atoms": 44, "contact_atoms_over_3.6_angstrom_from_the_semiconductors": 29, "structure_from_the_learned_potential": {"lattice_angstrom": [[3.81, 5.388, 0.0], [-7.62, 5.388, 0.0], [1.193, 1.019, 39.239]], "species": ["Ir", "Ir", "Ir", "Y", "Y", "Y", "Y", "Ir", "Ir", "Ir", "Ir", "Y", "Y", "Y", "S", "Y", "S", "S", "S", "S", "S", "Zn", "Zn", "Zn", "Zn", "Zn", "Zn", "S", "S", "S", "S", "S", "S", "Zn", "Zn", "Zn", "S", "S", "S", "Zn", "Zn", "Zn", "S", "S", "S", "Zn", "Zn", "Zn", "S", "S", "S", "Zn", "Zn", "Zn", "S", "S", "S", "Zn", "Zn", "Zn", "S", "S", "S", "Zn", "Zn", "Zn", "S", "S", "S", "Zn", "Zn", "Zn", "S", "S", "Zn", "Zn", "S", "Zn", "Zn", "S", "S", "Zn", "S", "Zn", "Y", "S", "Zn", "S", "S", "S", "S", "Y", "Y", "Ir", "Ir", "Y", "Ir", "Y", "Y", "Ir", "Y", "Ir", "Ir", "Y", "Ir", "Y", "Ir", "Y", "Ir", "Y", "Ir", "Y", "Ir", "Y", "Ir", "Y", "Ir", "Y", "Ir"], "cartesian_positions_angstrom": [[2.254, 4.488, -15.978], [-3.421, 4.539, -15.929], [0.395, 1.813, -15.925], [-2.535, 9.928, -15.651], [-4.406, 7.198, -15.615], [-0.599, 4.557, -15.6], [1.388, 7.232, -15.623], [-1.528, 7.295, -15.565], [-4.326, 3.628, -13.698], [0.233, 2.524, -13.504], [-0.127, 6.313, -13.295], [2.202, 4.688, -13.263], [-2.297, 7.475, -12.235], [-6.025, 6.055, -12.141], [-3.589, 5.039, -11.913], [-2.188, 2.71, -11.95], [-0.044, 4.387, -11.871], [-3.786, 9.473, -11.245], [-1.831, 6.787, -9.572], [-5.757, 6.801, -9.538], [1.9, 6.76, -9.564], [0.026, 5.357, -9.603], [-3.804, 5.554, -9.426], [-3.828, 10.824, -9.295], [-1.878, 8.084, -7.629], [-1.912, 2.7, -7.631], [-5.739, 8.108, -7.585], [-3.801, 4.064, -7.664], [-0.011, 4.051, -7.678], [-3.809, 9.392, -7.535], [-1.895, 6.735, -5.733], [-5.715, 6.732, -5.721], [-1.914, 1.357, -5.735], [-3.802, 5.388, -5.709], [-7.625, 5.405, -5.669], [-0.0, 5.377, -5.724], [-3.81, 4.041, -3.81], [-3.81, 9.429, -3.81], [0.0, 4.041, -3.81], [-1.905, 8.082, -3.81], [-5.715, 8.082, -3.81], [-1.905, 2.694, -3.81], [-1.905, 6.735, -1.905], [-5.715, 6.735, -1.905], [-1.905, 1.347, -1.905], [-3.81, 5.388, -1.905], [-3.81, 10.776, -1.905], [0.0, 5.388, -1.905], [-3.81, 4.041, 0.0], [-3.81, 9.429, 0.0], [0.0, 4.041, 0.0], [-1.905, 8.082, 0.0], [-5.715, 8.082, 0.0], [-1.905, 2.694, 0.0], [-1.905, 6.735, 1.905], [-5.715, 6.735, 1.905], [-1.905, 1.347, 1.905], [-3.81, 5.388, 1.905], [-7.62, 5.388, 1.905], [0.0, 5.388, 1.905], [-3.81, 4.041, 3.81], [-3.81, 9.429, 3.81], [0.0, 4.041, 3.81], [-1.905, 8.082, 3.81], [-5.715, 8.082, 3.81], [-1.905, 2.694, 3.81], [-1.907, 6.749, 5.722], [-5.7, 6.715, 5.72], [-1.916, 1.341, 5.701], [-3.799, 5.374, 5.745], [-7.623, 5.379, 5.735], [-0.006, 5.402, 5.673], [0.026, 3.899, 7.472], [-3.813, 9.48, 7.705], [-1.978, 2.705, 7.578], [-1.909, 8.136, 7.599], [-3.829, 4.108, 7.742], [-5.63, 8.017, 7.638], [0.03, 5.322, 9.176], [-1.875, 6.703, 9.425], [1.848, 6.808, 9.486], [3.772, 5.484, 9.62], [-5.685, 6.766, 9.624], [-3.762, 5.39, 9.776], [-0.113, 7.215, 11.361], [0.106, 4.464, 11.461], [1.841, 2.88, 11.4], [-4.078, 9.805, 11.688], [-3.585, 4.352, 11.94], [-6.324, 7.044, 13.317], [-1.884, 6.908, 13.297], [-1.201, 3.285, 13.421], [-2.074, 9.704, 13.459], [2.88, 5.904, 13.468], [0.423, 5.713, 13.698], [2.47, 4.165, 15.648], [1.536, 6.972, 15.819], [-1.349, 6.954, 15.856], [0.602, 1.47, 15.923], [-0.42, 4.217, 16.028], [-3.258, 4.277, 16.113], [-4.194, 6.925, 16.328], [-2.279, 9.599, 16.256], [0.608, 5.564, 18.399], [-0.323, 8.247, 18.459], [-3.214, 8.243, 18.564], [3.422, 5.536, 18.368], [-1.293, 2.856, 18.516], [-2.234, 5.539, 18.539], [-5.128, 5.572, 18.62], [1.533, 2.908, 18.398], [2.496, 4.21, 20.91], [1.561, 6.889, 21.066], [-1.256, 6.91, 21.002], [-2.238, 9.562, 21.137], [0.593, 1.51, 20.928], [-0.329, 4.218, 21.044], [-3.189, 4.184, 21.042], [-4.152, 6.913, 21.1]]}, "structure_relaxed_in_r2scan": {"lattice_angstrom": [[3.81, 5.388, 0.0], [-7.62, 5.388, 0.0], [1.184, 1.042, 39.17]], "species": ["Ir", "Ir", "Ir", "Y", "Y", "Y", "Y", "Ir", "Ir", "Ir", "Ir", "Y", "Y", "Y", "S", "Y", "S", "S", "S", "S", "S", "Zn", "Zn", "Zn", "Zn", "Zn", "Zn", "S", "S", "S", "S", "S", "S", "Zn", "Zn", "Zn", "S", "S", "S", "Zn", "Zn", "Zn", "S", "S", "S", "Zn", "Zn", "Zn", "S", "S", "S", "Zn", "Zn", "Zn", "S", "S", "S", "Zn", "Zn", "Zn", "S", "S", "S", "Zn", "Zn", "Zn", "S", "S", "S", "Zn", "Zn", "Zn", "S", "S", "Zn", "Zn", "S", "Zn", "Zn", "S", "S", "Zn", "S", "Zn", "Y", "S", "Zn", "S", "S", "S", "S", "Y", "Y", "Ir", "Ir", "Y", "Ir", "Y", "Y", "Ir", "Y", "Ir", "Ir", "Y", "Ir", "Y", "Ir", "Y", "Ir", "Y", "Ir", "Y", "Ir", "Y", "Ir", "Y", "Ir", "Y", "Ir"], "cartesian_positions_angstrom": [[2.263, 4.492, -15.938], [-3.387, 4.556, -15.853], [0.333, 1.744, -15.848], [-2.532, 9.864, -15.662], [-4.465, 7.18, -15.618], [-0.589, 4.508, -15.603], [1.329, 7.217, -15.636], [-1.589, 7.214, -15.506], [-4.321, 3.628, -13.672], [0.248, 2.512, -13.466], [-0.122, 6.282, -13.266], [2.229, 4.718, -13.255], [-2.34, 7.471, -12.329], [-6.004, 6.065, -12.112], [-3.57, 5.002, -11.864], [-2.167, 2.712, -11.943], [0.005, 4.393, -11.831], [-3.756, 9.479, -11.24], [-1.849, 6.805, -9.594], [-5.752, 6.776, -9.501], [1.897, 6.762, -9.543], [0.007, 5.38, -9.614], [-3.787, 5.523, -9.461], [-3.837, 10.81, -9.316], [-1.882, 8.076, -7.658], [-1.915, 2.702, -7.628], [-5.745, 8.111, -7.593], [-3.805, 4.064, -7.66], [-0.017, 4.057, -7.674], [-3.812, 9.395, -7.533], [-1.9, 6.743, -5.732], [-5.718, 6.736, -5.713], [-1.914, 1.356, -5.726], [-3.804, 5.39, -5.72], [-7.625, 5.407, -5.676], [-0.007, 5.381, -5.731], [-3.81, 4.041, -3.81], [-3.81, 9.429, -3.81], [0.0, 4.041, -3.81], [-1.905, 8.082, -3.81], [-5.715, 8.082, -3.81], [-1.905, 2.694, -3.81], [-1.905, 6.735, -1.905], [-5.715, 6.735, -1.905], [-1.905, 1.347, -1.905], [-3.81, 5.388, -1.905], [-3.81, 10.776, -1.905], [0.0, 5.388, -1.905], [-3.81, 4.041, 0.0], [-3.81, 9.429, 0.0], [0.0, 4.041, 0.0], [-1.905, 8.082, 0.0], [-5.715, 8.082, 0.0], [-1.905, 2.694, 0.0], [-1.905, 6.735, 1.905], [-5.715, 6.735, 1.905], [-1.905, 1.347, 1.905], [-3.81, 5.388, 1.905], [-7.62, 5.388, 1.905], [0.0, 5.388, 1.905], [-3.81, 4.041, 3.81], [-3.81, 9.429, 3.81], [0.0, 4.041, 3.81], [-1.905, 8.082, 3.81], [-5.715, 8.082, 3.81], [-1.905, 2.694, 3.81], [-1.904, 6.754, 5.712], [-5.698, 6.72, 5.716], [-1.916, 1.343, 5.693], [-3.797, 5.377, 5.753], [-7.622, 5.381, 5.75], [-0.006, 5.406, 5.681], [0.024, 3.902, 7.469], [-3.806, 9.488, 7.71], [-1.982, 2.706, 7.584], [-1.906, 8.148, 7.597], [-3.826, 4.115, 7.733], [-5.623, 8.022, 7.649], [0.035, 5.299, 9.191], [-1.865, 6.704, 9.395], [1.854, 6.794, 9.465], [3.783, 5.497, 9.653], [-5.68, 6.795, 9.637], [-3.755, 5.418, 9.791], [-0.119, 7.241, 11.351], [0.116, 4.474, 11.46], [1.865, 2.908, 11.436], [-4.048, 9.818, 11.708], [-3.556, 4.374, 11.918], [-6.287, 7.077, 13.349], [-1.875, 6.961, 13.248], [-1.136, 3.255, 13.442], [-2.029, 9.733, 13.449], [2.909, 5.866, 13.572], [0.443, 5.723, 13.645], [2.472, 4.106, 15.69], [1.526, 6.923, 15.809], [-1.393, 6.939, 15.823], [0.585, 1.457, 15.964], [-0.406, 4.232, 15.992], [-3.251, 4.209, 16.111], [-4.198, 6.844, 16.337], [-2.279, 9.584, 16.235], [0.586, 5.551, 18.381], [-0.365, 8.216, 18.46], [-3.25, 8.234, 18.529], [3.402, 5.532, 18.394], [-1.322, 2.85, 18.5], [-2.255, 5.542, 18.52], [-5.142, 5.546, 18.594], [1.51, 2.883, 18.404], [2.46, 4.197, 20.904], [1.534, 6.886, 21.025], [-1.29, 6.906, 20.96], [-2.273, 9.558, 21.089], [0.562, 1.496, 20.888], [-0.356, 4.206, 21.002], [-3.211, 4.186, 21.016], [-4.19, 6.905, 21.074]]}}], "notes_on_the_results": {"notes": ["in cells 1 and 2 the two interfaces together are rich in the semiconductor's anions, as the search could choose among a face's endings and add atoms; a real contact with fewer to draw on could have another barrier", "the chemical potentials given are in the middle of the range that the two crystals allow; the search could add or remove atoms at those, as if from a reservoir, and the interface energy includes what that gained; had the two crystals been their only source, with pure elements left over, the same cells would give about 0.6 J/m², or less if those elements reacted in turn", "in all of its cells the two crystals have mixed, so the interface isn't abrupt: the barrier there is that of the mixed layer found, and not of the contact's own crystal and face, and the interface energy includes the heat of that reaction, as far as this thin cell and short search let it go", "the calculated gap is 0.2 to 0.4 eV narrower than the measured one"]}, "run_times": ["structure search with the learned potential PET-MAD, 2 runs (119 to 156 atoms): 328 to 657 s each on 16 vCPUs (AMD EPYC, Intel Xeon).", "r²SCAN relaxation in our DFT code, 2 runs (119 to 156 atoms): 143 to 251 s each on 16 vCPUs (AMD EPYC).", "r²SCAN single point in our DFT code (156 atoms): 345 s on 60 vCPUs (AMD EPYC).", "r²SCAN single point in our DFT code (119 atoms): 184 s on 16 vCPUs (AMD EPYC)."]}